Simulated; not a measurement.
{"formula": "Sn6PTe3Se2", "space_group": "C2/m", "property": "electric field gradients and quadrupole couplings", "method": {"name": "r²SCAN+rVV10", "program": "dft", "known_error": "In our tests on 74 crystals, 83 quadrupole couplings of various elements lay typically 10% from the measured ones, and within 25% four times in five, though small ones can be far off."}, "notes": ["The gradients are for atoms at rest. Vzz is the tensor's principal value of largest size. A site's number counts its element's sites in the structure's order.", "Spin–orbit coupling is left out, which can move the gradients at and beside Sn and Te. In our tests it moved some heavy elements' by next to nothing, and Bi's in Bi₂Se₃ by over half."], "values": {"sites": {"Sn1": {"Vzz_1e21_V_per_m2": -3.98, "asymmetry": 0.12}, "Sn2": {"Vzz_1e21_V_per_m2": -4.22, "asymmetry": 0.08}, "P": {"Vzz_1e21_V_per_m2": -0.85, "asymmetry": 0.1, "Vzz_axis": "at 59° to its shortest bond (to Sn)"}, "Te1": {"Vzz_1e21_V_per_m2": 9.76, "asymmetry": 0.08}, "Te2": {"Vzz_1e21_V_per_m2": 7.85, "asymmetry": 0.16}, "Se": {"Vzz_1e21_V_per_m2": -5.04, "asymmetry": 0.17}}}, "structure": {"cell": {"a": 7.424, "b": 12.871, "c": 7.442, "beta": 109.32}, "sites": [["Sn", "4i", 0.24, 0, 0.7681], ["Sn", "8j", 0.2335, 0.1582, 0.2242], ["P", "2a", 0, 0, 0], ["Te", "2d", 0, 0.5, 0.5], ["Te", "4h", 0, 0.1683, 0.5], ["Se", "4g", 0, 0.3319, 0]], "relaxed_in": "r²SCAN+rVV10", "starting_structure": "a calculated one from the Alexandria database"}, "ground_state": {"method": "r²SCAN+rVV10", "program": "dft", "energy_above_hull_meV_per_atom": 46, "magnetic_order": "none"}, "notes_on_the_results": {"notes": ["By Löwdin's projections, P's p orbital along the axis of Vzz holds 1.26 electrons, and the two across it 1.23 each on average. These counts move charge from anions to cations, so they compare only between sites with like neighbours, and to about 0.03 electron. In our tests an imbalance of under 0.2 electron followed the gradient poorly.", "At Sn1, Sn2, Te1, Te2 and Se, a coarser mesh of k-points may change the gradient by up to a quarter, or by 0.04 × 10²¹ V/m² where it is small."]}, "run_times": {"this_property": ["r²SCAN+rVV10 single point with electric field gradients, 2 runs (12 atoms): 21 s (288 k-points) and 27 s (576 k-points) on 16 vCPUs (AMD EPYC).", "r²SCAN+rVV10 single point (12 atoms, 288 k-points): 76 s on 16 vCPUs (AMD EPYC).", "Together these used 33 vCPU-minutes."]}}